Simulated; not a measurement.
{"formula": "C8H8Ag2N6O11Zn", "space_group": "P-1", "property": "Bader charges", "method": {"name": "r²SCAN+rVV10, with Bader's analysis of the density", "program": "our DFT code", "known_error": "In our tests on over 100 crystals, our DFT code's and VASP's mean charges of an element differed by 0.01 e in the median, and by about 0.3 e at most, in perchlorates, where our DFT code's match a calculation with all the electrons."}, "notes": ["Sites are numbered by element in the order of the structure's list, and are given only where an element's atoms differ by 0.05 e or more.", "A Bader charge is not an oxidation state: in a salt it's usually smaller, and in an alloy it also counts how the atoms share the space.", "Our own script averages the atoms' charges, and gives any maximum of the density on a bond between two like atoms of a non-metal or metalloid to those atoms.", "The remaining notes are on the crystal's structure and ground state.", "r²SCAN+rVV10 puts Cu's and Ag's filled d levels too high, so such a compound's gap is typically 0.6 to 1.1 eV too narrow, and can close."], "values": {"mean_charges_e": {"Ag": 0.67, "Zn": 1.42, "C": 1.12, "O": -1.25, "N": -0.52, "H": 0.65}, "charges_of_unlike_sites_e": {"C1": 0.49, "C2": 1.72, "C3": 0.51, "C4": 1.78, "C5": 1.71, "C6": 1.78, "C7": 0.49, "C8": 0.46, "O1": -1.28, "O2": -1.23, "O3": -1.23, "O4": -1.26, "O5": -1.23, "O6": -1.28, "O7": -1.26, "O8": -1.25, "O9": -1.28, "O10": -1.23, "O11": -1.25, "N1": -0.73, "N2": -0.17, "N3": -0.71, "N4": -0.13, "N5": -0.71, "N6": -0.69}, "mean_basin_volumes_Å3": {"Ag": 22.3, "Zn": 9.0, "C": 6.2, "O": 16.1, "N": 11.2, "H": 1.5}}, "structure": {"cell": {"a": 6.107, "b": 8.546, "c": 14.314, "alpha": 75.07, "beta": 89.92, "gamma": 89.53}, "sites": [["Ag", "2i", 0.1252, 0.07, 0.3923], ["Ag", "2i", 0.2087, 0.4872, 0.7592], ["Zn", "2i", 0.0411, 0.9422, 0.145], ["C", "2i", 0.1711, 0.2802, 0.0652], ["C", "2i", 0.1922, 0.2582, 0.1695], ["C", "2i", 0.2114, 0.4064, 0.984], ["C", "2i", 0.2888, 0.5731, 0.9766], ["C", "2i", 0.3728, 0.4794, 0.3901], ["C", "2i", 0.3835, 0.1566, 0.5868], ["C", "2i", 0.4625, 0.7859, 0.4949], ["C", "2i", 0.4702, 0.6549, 0.5767], ["O", "2i", 0.0436, 0.7653, 0.2686], ["O", "2i", 0.1516, 0.1226, 0.2234], ["O", "2i", 0.1902, 0.4755, 0.4382], ["O", "2i", 0.2009, 0.2326, 0.5808], ["O", "2i", 0.2485, 0.3789, 0.2027], ["O", "2i", 0.2803, 0.9855, 0.8273], ["O", "2i", 0.3136, 0.6666, 0.8951], ["O", "2i", 0.3246, 0.606, 0.0572], ["O", "2i", 0.3578, 0.8809, 0.1138], ["O", "2i", 0.4144, 0.5934, 0.32], ["O", "2i", 0.4402, 0.0391, 0.6536], ["N", "2i", 0.0924, 0.1566, 0.034], ["N", "2i", 0.0877, 0.2013, 0.9391], ["N", "2i", 0.1595, 0.3519, 0.9069], ["N", "2i", 0.1662, 0.7857, 0.5783], ["N", "2i", 0.2714, 0.8624, 0.4984], ["N", "2i", 0.283, 0.66, 0.6262], ["H", "2i", 0.0418, 0.229, 0.6733], ["H", "2i", 0.1858, 0.7112, 0.2893], ["H", "2i", 0.1839, 0.3747, 0.497], ["H", "2i", 0.3007, 0.868, 0.8571], ["H", "2i", 0.3255, 0.0035, 0.7578], ["H", "2i", 0.378, 0.7851, 0.0892], ["H", "2i", 0.4975, 0.9187, 0.1333], ["H", "2i", 0.2833, 0.4791, 0.1443]], "relaxed_in": "r²SCAN+rVV10", "starting_structure": "a measured one from the Crystallography Open Database"}, "ground_state": {"method": "r²SCAN+rVV10", "program": "our DFT code", "energy_above_hull_meV_per_atom": 183, "magnetic_order": "none"}, "run_times": {"this_property": ["Our DFT code, r²SCAN+rVV10 single point with Bader charges (72 atoms, 64 k-points): 76 s on 16 vCPUs (AMD EPYC)."]}}